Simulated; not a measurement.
{"formula": "CsZn2In2F7", "space_group": "R32", "property": "effective masses", "method": {"name": "r²SCAN without spin–orbit coupling or phonons, as the bare bands' conductivity masses, averaged over each edge's carriers at 300 K", "program": "The DFT code and BoltzTraP2 26.3.1", "known_error": "In our tests against HSE06 with spin–orbit coupling, r²SCAN's mean masses were 8% off for the electrons of 12 semiconductors and 13% off for the holes of nine, which were mostly too light."}, "notes": ["A carrier's mass is the harmonic mean over directions.", "The distance to the next band is the least at one k-point, among the states within 0.1 eV of the edge.", "Values are capped at 50 mₑ. A heavier mass is only rough, and the interpolation's noise can make it far too light.", "Coordinates of k are in the reciprocal axes of the conventional cell.", "The remaining notes are on the crystal's structure and ground state.", "The gap of a halide in r²SCAN is typically 25 to 35% too narrow, by our tests."], "values": {"electron_mass_mₑ": 0.7, "electron_masses_by_direction_mₑ": {"in the ab plane": 0.47, "along c": "over 50"}, "electron_density_of_states_mass_mₑ": 2.9, "effective_density_of_conduction_states_at_300_K_per_cm3": 1.3e+20, "conduction_bottom_at": "near k = (0.34, 0.33, 0.01)", "distance_to_the_next_conduction_band_eV": 1.62, "hole_mass_mₑ": 0.71, "hole_masses_by_direction_mₑ": {"in the ab plane": 0.54, "along c": 1.9}, "hole_density_of_states_mass_mₑ": 0.78, "effective_density_of_valence_states_at_300_K_per_cm3": 1.7e+19, "valence_top_at": "Γ", "distance_to_the_next_valence_band_eV": 2.53}, "structure": {"cell": {"a": 5.997, "c": 23.556}, "sites": [["Cs", "3a", 0, 0, 0], ["Zn", "6c", 0, 0, 0.4183], ["In", "6c", 0, 0, 0.2023], ["F", "3b", 0, 0, 0.5], ["F", "18f", 0.0163, 0.4698, 0.9344]], "relaxed_in": "r²SCAN", "starting_structure": "a calculated one from the Alexandria database"}, "ground_state": {"method": "r²SCAN", "program": "dft", "energy_above_hull_meV_per_atom": 94, "magnetic_order": "none"}, "notes_on_the_results": {"notes": ["Electrons, whose edge lies at a point near k = (0.34, 0.33, 0.01): 0.47 mₑ in the ab plane and 290 along c, with a harmonic mean of 0.70. Their density-of-states mass, with all bands and valleys, is 2.95 mₑ. At the edge's own wavevector, the next band lies 2.19 eV higher. Among the states within 0.1 eV of the edge, that vertical distance falls to about 1.62 eV."]}, "run_times": {"this_property": ["r²SCAN single point with band energies, 2 runs (12 atoms, 49 k-points): 12 s (bands at 1 k-point) and 24 s (bands at 32 k-points) on 4 vCPUs (Intel Xeon).", "r²SCAN single point with band energies, 4 runs (12 atoms, 49 k-points): from 10 s (bands at 247 k-points) to 33 s (bands at 320 k-points) on 16 vCPUs, summing to 73 s.", "BoltzTraP2, band interpolation and Boltzmann transport (12 atoms, 2 bands, 416 irreducible k-points): 3 s on 4 vCPUs (AMD EPYC).", "Together these used 22 vCPU-minutes."]}}